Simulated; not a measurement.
{"material": "an amorphous solid of 47.7% Li₂O, 52.3% B₂O₃ by moles", "nominal_atomic_percent": {"B": 25.85, "Li": 23.58, "O": 50.57}, "how_its_cells_were_made": "The learned potential PET-MAD-S 1.6 cooled 6 melts of about 101 atoms (starting temperature 1800 to 2400 K) at 49 to 65 K/ps, with its pressure corrected to DFT's, to 45% of their starting temperature, and then to 300 K in a few ps. VASP, in r²SCAN+rVV10 without spin, then relaxed each glass's atoms and volume at 0 K. Springs kept the hot anions from pairing. So fast a quench leaves more disorder than a real glass has, and the composition may really crystallise or unmix.", "cell": "Number 4 of 6. One cell's values scatter about the glass's.", "atoms_in_the_cell": {"B": 26, "Li": 24, "O": 51}, "structure": {"method": "A learned potential's quench, last relaxed in r²SCAN+rVV10 by our DFT code.", "cubic_cell_side_angstrom": 10.136, "positions_angstrom": {"B": [[8.83, 8.5, 0.43], [7.15, 2.93, 1.78], [4.78, 7.06, 4.62], [5.54, 3.23, 0.13], [3.37, 4.37, 9.84], [2.17, 3.74, 7.7], [8.87, 8.3, 3.54], [5.61, 1.25, 8.67], [0.7, 0.74, 8.68], [4.63, 9.95, 0.27], [2.02, 7.61, 7.21], [9.99, 6.74, 3.76], [7.81, 3.2, 3.97], [6.7, 4.54, 5.78], [5.16, 6.04, 9.58], [4.33, 8.31, 6.68], [9.84, 0.51, 0.78], [0.58, 9.61, 6.64], [3.34, 6.56, 0.91], [7.4, 7.24, 9.3], [2.06, 3.11, 4.04], [9.86, 3.11, 7.97], [1.17, 5.35, 3.9], [3.61, 1.05, 4.15], [6.32, 9.75, 6.97], [3.2, 0.79, 8.7]], "Li": [[7.29, 2.87, 7.75], [8.46, 0.3, 8.39], [3.87, 4.19, 5.09], [8.26, 1.0, 2.92], [4.64, 3.34, 7.66], [7.61, 7.47, 6.47], [1.56, 9.07, 4.57], [10.05, 7.75, 8.63], [8.43, 0.16, 5.14], [0.99, 0.85, 3.29], [1.8, 8.97, 0.47], [7.76, 5.43, 7.88], [6.01, 9.17, 4.35], [1.02, 6.51, 1.13], [0.38, 5.41, 6.76], [10.03, 2.97, 2.32], [5.22, 0.99, 2.51], [3.59, 8.78, 2.67], [3.95, 5.67, 7.01], [6.09, 1.94, 5.41], [6.89, 0.03, 0.99], [10.07, 2.1, 5.45], [6.91, 6.09, 3.99], [5.83, 7.75, 1.73]], "O": [[8.81, 3.92, 7.98], [8.11, 2.08, 4.66], [1.2, 6.75, 7.78], [2.77, 5.36, 0.61], [8.19, 3.39, 2.61], [8.55, 6.93, 3.72], [1.99, 1.0, 8.13], [8.07, 9.34, 3.41], [4.7, 6.75, 0.52], [2.33, 3.76, 9.06], [3.11, 4.01, 6.8], [4.42, 8.29, 5.33], [10.01, 7.91, 0.45], [9.85, 1.13, 1.95], [1.6, 8.68, 6.4], [7.14, 5.74, 6.16], [4.95, 0.82, 4.34], [2.66, 7.56, 1.47], [9.81, 1.81, 8.46], [4.22, 3.36, 0.39], [0.85, 2.6, 3.9], [0.54, 6.05, 4.92], [7.14, 9.28, 6.04], [8.24, 7.44, 8.29], [0.5, 5.79, 2.78], [0.13, 0.21, 5.63], [7.01, 4.22, 4.4], [6.51, 3.82, 0.96], [4.89, 9.52, 1.52], [5.72, 0.27, 9.71], [6.07, 2.56, 9.17], [4.4, 5.1, 8.95], [0.79, 0.48, 10.1], [0.85, 3.5, 7.22], [6.78, 1.65, 1.89], [6.59, 0.84, 7.6], [0.11, 9.67, 7.96], [6.07, 3.57, 6.48], [2.71, 0.14, 3.68], [3.41, 7.55, 7.38], [5.2, 9.05, 7.43], [6.41, 6.29, 9.08], [7.55, 7.85, 0.41], [0.15, 8.19, 3.59], [4.28, 1.4, 8.14], [8.68, 9.91, 0.36], [2.23, 4.5, 3.98], [4.5, 5.89, 5.18], [3.25, 2.44, 4.26], [3.37, 10.07, 9.81], [5.49, 7.36, 3.5]]}}, "density": {"method": "The volume that VASP's r²SCAN+rVV10 gave after the learned potential's quench.", "known_error": "It was 4% from the measured density (root mean square) in 45 oxide glasses and dense films.", "g_per_cm3": 2.01}, "thermal_conductivity": {"method": "Calculated by the harmonic theory of Allen and Feldman, in r²SCAN+rVV10 without spin, by our plane-wave PAW DFT code. That relaxed the cell's atoms again at its volume, to 0.003 eV/Å, and found its force constants by perturbation theory, at 500 eV and Γ. They were interpolated to 4×4×4 wavevectors, with the long-ranged forces of the Born charges. A mode's diffusivity sums its couplings to the others by the heat flux, and we gave that sum's delta function a Gaussian's standard deviation of 1.7 meV, which is four spacings of the lower half of the modes. The modes have Bose–Einstein statistics, and the structure is frozen at every temperature. Anharmonicity, the long free paths of sound waves, any electrons' heat and a film's interfaces are left out.", "known_error": "It usually reads low, and it failed its check on films. For about 55 bulk oxide glasses at room temperature, it gave a median 0.8 of the measured value, and 0.65 to 1.1 for eight in ten. About a quarter of those were measured as diffusivities, which we multiplied by our own heat capacities. For 19 oxide and nitride films the median was 0.8 too, but that range was 0.5 to 1.6, and it predicted the changes between one laboratory's films no better than assuming none. In–Zn and In–Ga–Zn oxides read 0.45 to 0.75, and no oxide of Hf or Zr could be checked. Other temperatures are nearly unchecked, and the cold values can be much lower still, as Si₃N₄'s was at 100 K.", "cautions": ["Some of these results are doubtful; see the notes after them."], "at_300_k_w_per_m_k": 0.764, "along_x_y_and_z_at_300_k_w_per_m_k": [0.848, 0.791, 0.652], "by_temperature_w_per_m_k": {"100 K": 0.364, "150 K": 0.509, "200 K": 0.618, "250 K": 0.701, "300 K": 0.764, "400 K": 0.852, "500 K": 0.911, "600 K": 0.952}, "notes_on_the_results": {"cautions": ["In this cell, some interpolated modes away from Γ are imaginary, and are left out."]}}, "dielectric_response": {"method": "Perturbation theory in r²SCAN+rVV10 by our DFT code, on a shifted 2×2×2 mesh, with the ions' part from the harmonic modes at Γ. One soft mode can dominate that part in a cell.", "known_error": "These weren't themselves checked against measurements. In 356 oxide cells both constants were a median 2% above those of a method in VASP, whose static constant erred by about 25% against measured oxides. That one was 1.6 to 1.8 times too high for five of nine films with much La or Zr, and only 0.4 to 0.6 of the four highest measured constants, those of Nb₂O₅, SrTa₂O₆, LaLuO₃ and a bismuth borate.", "electronic_dielectric_constant": 2.33, "static_dielectric_constant": 6.75, "mean_born_charges_e": {"B": 2.06, "Li": 1.04, "O": -1.54}}, "run_times": ["r²SCAN+rVV10 relaxation, perturbation theory with a field and Allen–Feldman sums in our DFT code (101 atoms): 320 s on 16 vCPUs (Intel Xeon)."]}